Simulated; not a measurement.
{"formula": "BaS2", "space_group": "I4/mcm", "property": "electric field gradients and quadrupole couplings", "method": {"name": "r²SCAN+rVV10", "program": "dft", "known_error": "In our tests on 74 crystals, 83 quadrupole couplings of various elements lay typically 10% from the measured ones, and within 25% four times in five, though small ones can be far off."}, "notes": ["The gradients are for atoms at rest. Vzz is the tensor's principal value of largest size. A coupling is the size of eQVzz/h, for the isotope's tabulated quadrupole moment Q (Stone, IAEA, INDC(NDS)-0833, 2021).", "The remaining notes are on the crystal's structure and ground state.", "The gap in r²SCAN+rVV10 is typically 20 to 30% too narrow, by our tests."], "structure": {"cell": {"a": 6.332, "c": 8.158}, "sites": [["Ba", "4a", 0, 0, 0.25], ["S", "8h", 0.1179, 0.6179, 0]], "relaxed_in": "r²SCAN+rVV10", "starting_structure": "a calculated one from the Alexandria database"}, "values": {"sites": {"Ba": {"Vzz_1e21_V_per_m2": -1.87, "asymmetry": 0.0, "isotope": "137Ba", "quadrupole_coupling_size_MHz": 10.7, "highest_NQR_line_MHz": 5.33}, "S": {"Vzz_1e21_V_per_m2": 26.6, "asymmetry": 0.02, "Vzz_axis": "at right angles to c (towards a neighbouring S)", "isotope": "33S", "quadrupole_coupling_size_MHz": 44.6, "highest_NQR_line_MHz": 22.3}}}, "ground_state": {"method": "r²SCAN+rVV10", "program": "dft", "energy_above_hull_meV_per_atom": 25, "magnetic_order": "none"}, "notes_on_the_results": {"notes": ["Among the atoms of S, Vzz lies along 2 different directions.", "By Löwdin's projections, S's p orbital along the axis of Vzz holds 1.04 electrons, and the two across it 1.73 each on average. These counts move charge from anions to cations, so they compare only between sites with like neighbours, and to about 0.03 electron. In our tests such counts followed large changes of a gradient, but not always those of about 10%.", "The remaining notes are on the crystal's structure and ground state.", "Another structure of this formula, a measured one (COD 2106695) in space group C2/c, lies 19 meV per atom below the crystal."]}, "run_times": {"this_property": ["r²SCAN+rVV10 single point with electric field gradients (6 atoms, 6×6×6 k-mesh): 5 s on 4 vCPUs (AMD EPYC).", "r²SCAN+rVV10 single point (6 atoms, 6×6×6 k-mesh): 4 s on 4 vCPUs (AMD EPYC).", "Together these used 36 vCPU-seconds."]}}